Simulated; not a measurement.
{"formula": "Ca2Ni3PdSb4", "space_group": "P-4m2", "property": "plasma frequency and Fermi velocity", "method": {"name": "r²SCAN", "program": "The DFT code and BoltzTraP2 26.3.1", "known_error": "In our tests on 28 metals, its plasma frequencies missed the measured ones by 13% in the median and were mostly too high, most of all in the magnets Fe and FeSn, at 1.7 and 2.6 times the measured."}, "notes": ["BoltzTraP2 interpolated the bands from 660 irreducible k-points. The sums over the Fermi surface are at 300 K, without spin–orbit coupling. The plasma frequency is Drude's, unscreened. All electrons are taken to have one mean free path λ, which isn't calculated. Correlations that make electrons heavier are left out."], "structure": {"cell": {"a": 4.464, "c": 10.219}, "sites": [["Ca", "2g", 0, 0.5, 0.2417], ["Ni", "1a", 0, 0, 0], ["Ni", "2g", 0, 0.5, 0.6212], ["Pd", "1b", 0.5, 0.5, 0], ["Sb", "1c", 0.5, 0.5, 0.5], ["Sb", "1d", 0, 0, 0.5], ["Sb", "2g", 0, 0.5, 0.8639]], "relaxed_in": "r²SCAN", "starting_structure": "a calculated one from the Alexandria database"}, "values": {"plasma_frequency_eV": 4.01, "rms_fermi_velocity_1e5_m_per_s": 4.91, "resistivity_times_mean_free_path_1e-16_ohm_m2": 16.4, "lowest_plasma_frequency_eV": 3.54, "highest_plasma_frequency_eV": 4.23, "resistivity_times_mean_free_path_along_best_axis_1e-16_ohm_m2": 14.6, "resistivity_times_mean_free_path_along_worst_axis_1e-16_ohm_m2": 21.5}, "ground_state": {"method": "r²SCAN", "program": "dft", "energy_above_hull_meV_per_atom": 36, "magnetic_order": "none"}, "notes_on_the_results": {"notes": ["The plasma frequency is 4.23 eV in the ab plane and 3.54 along c, with a root mean square of 4.01. On their own k-mesh, these sums have 0.52 states per eV and atom at the Fermi level.", "The resistivity times λ is 14.6 × 10⁻¹⁶ Ω m² in the ab plane and 21.5 along c, with a harmonic mean of 16.4."]}, "run_times": {"this_property": ["r²SCAN single point with band energies (10 atoms, 256 k-points, bands at 50 k-points): 37 s on 4 vCPUs (AMD EPYC).", "r²SCAN single point with band energies, 6 runs (10 atoms, 256 k-points): from 17 s (bands at 115 k-points) to 37 s (bands at 320 k-points) on 16 vCPUs (AMD EPYC), summing to 3.0 min.", "BoltzTraP2, band interpolation and Boltzmann transport, 4 runs (10 atoms, 6 bands): from 4 s (50 irreducible k-points) to 8 s (660 irreducible k-points) on 4 vCPUs (AMD EPYC), summing to 21 s.", "Together these used 52 vCPU-minutes."]}}